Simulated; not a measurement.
{"material": "amorphous B₀.₉Ga₀.₁O₁.₅ on GaN", "family": "amorphous insulators on GaN and silicon carbide", "design": {"channel": "GaN", "host": "B", "guest": "Ga", "share": 0.1, "nitrogen": 0}, "what": "one cell of amorphous B₀.₉Ga₀.₁O₁.₅", "formula": "Ga5B47O78", "method": "Quenched from the melt with the learned potential PET-MAD, which also gave the vibrations, and relaxed with its cell in r²SCAN (our DFT code). The gap with vibrations is from one snapshot, so its difference from the gap at rest is noisy. A gap is at Γ. It passes over one filled level for every 20 anions, and up to as many empty ones that are spread over fewer than ten atoms. The optical permittivity is from r²SCAN in VASP.", "check_against_measurements": {"summary": "Barriers for holes were compared with 18 photoemission values from three groups, mostly of simple oxides on GaN. A change of insulator within one group's values was 0.63 eV off, against 1.03 eV for predicting no change, but among the metal oxides alone it was hardly better than predicting no change. Barriers for electrons failed the same check (1.6 eV off, no better than no change), and oxynitrides, the interface's own dipole and the other properties are unchecked.", "properties": {"barrier for holes": {"bar": "missed, with an error in a change of 0.63 eV, where 0.5 was allowed and predicting no change gives 1.03", "least_change_taken_as_resolved": "0.65 eV"}}, "failed": {"barrier for electrons": "an error in a change of 1.63 eV, against a bar of 0.50 and 1.60 for predicting no change"}}, "known_limit": "Against 12 measured cases on GaN and SiC, ten of this method's conduction edges were within about 0.8 eV, as often high as low. MgO's was about 3 eV too low, and that of an oxide of Al and Ti 1.5 eV too high. So a change in the barrier for electrons between insulators was no better than predicting none.", "caveats": ["By our own rule, a cell is partly crystallised if its cations' strongest Bragg peak is over half a perfect crystal's. Glassy ones have 0.15 to 0.4 of it, and some lie between.", "The hybrid's gaps of these glasses can miss those of real films by about 2 eV either way. Silica's is 9.9 eV against a measured 8.9 (Afanas'ev and Stesmans, 2000), and MgO's barriers on GaN are 2.3 eV for holes and 0.1 for electrons, against a measured 1.2 and 2.8 (Supardan and colleagues, 2019)."], "quench_ps": 14.1, "partly_crystallised": false, "density_g_cm3": 1.909, "optical_permittivity_zz": 2.08, "gap_ev": {"r2scan": 5.589, "hse06": 6.788, "dielectric_dependent_pbe0": 9.991, "dielectric_dependent_pbe0_with_vibrations": 9.516}, "cations": {"B": {"anions_around": 3.0, "median_bond_angstrom": 1.368}, "Ga": {"anions_around": 3.8, "median_bond_angstrom": 1.799}}, "largest_force_left_ev_angstrom": 0.037, "structure_from_learned_potential": {"lattice_angstrom": [[12.284, 0.0, 0.0], [0.0, 12.284, 0.0], [0.0, 0.0, 12.284]], "sites_fractional": [["B", 0.3351, 0.0716, 0.8936], ["B", 0.0749, 0.3822, 0.5358], ["B", 0.6006, 0.8158, 0.3324], ["O", 0.1557, 0.6204, 0.3258], ["O", 0.5325, 0.1486, 0.6189], ["B", 0.4227, 0.9297, 0.3529], ["B", 0.1421, 0.2906, 0.6855], ["B", 0.9784, 0.8602, 0.6515], ["O", 0.9888, 0.3194, 0.4999], ["O", 0.6433, 0.7666, 0.7192], ["O", 0.6903, 0.225, 0.7001], ["B", 0.4509, 0.3627, 0.0699], ["O", 0.3167, 0.588, 0.526], ["O", 0.5613, 0.0028, 0.7456], ["O", 0.8878, 0.2565, 0.8228], ["O", 0.2968, 0.577, 0.1986], ["O", 0.3251, 0.6762, 0.8453], ["B", 0.8957, 0.0966, 0.2116], ["B", 0.9948, 0.2481, 0.8047], ["O", 0.7617, 0.9507, 0.1301], ["B", 0.9928, 0.5647, 0.4932], ["O", 0.5515, 0.3364, 0.6201], ["O", 0.6765, 0.7629, 0.9469], ["O", 0.0279, 0.9088, 0.0651], ["O", 0.6154, 0.0355, 0.2151], ["B", 0.4691, 0.2493, 0.3479], ["O", 0.6981, 0.5999, 0.7929], ["O", 0.7087, 0.5378, 0.981], ["O", 0.1085, 0.1032, 0.3246], ["B", 0.2258, 0.6733, 0.7929], ["O", 0.8311, 0.4304, 0.6443], ["O", 0.4547, 0.0826, 0.1254], ["O", 0.4384, 0.0264, 0.3076], ["B", 0.1599, 0.115, 0.2257], ["O", 0.8733, 0.8394, 0.6186], ["O", 0.6522, 0.6637, 0.1735], ["B", 0.7089, 0.5222, 0.8684], ["O", 0.1421, 0.0404, 0.1444], ["O", 0.0731, 0.4903, 0.5162], ["B", 0.0186, 0.0319, 0.5607], ["B", 0.0201, 0.0477, 0.3616], ["O", 0.7007, 0.5305, 0.3086], ["B", 0.7939, 0.9053, 0.5788], ["B", 0.5151, 0.0483, 0.6555], ["O", 0.6812, 0.8617, 0.2762], ["O", 0.5236, 0.285, 0.4378], ["O", 0.5627, 0.9127, 0.9156], ["B", 0.2905, 0.2824, 0.2451], ["B", 0.9553, 0.2169, 0.5244], ["B", 0.5094, 0.9709, 0.8394], ["O", 0.4064, 0.268, 0.1082], ["B", 0.4075, 0.5325, 0.4935], ["Ga", 0.9436, 0.8062, 0.0078], ["B", 0.6826, 0.9511, 0.209], ["O", 0.4868, 0.5834, 0.4299], ["B", 0.644, 0.7743, 0.6096], ["O", 0.7143, 0.4114, 0.8481], ["O", 0.3046, 0.7396, 0.2937], ["B", 0.7693, 0.1967, 0.0973], ["O", 0.9202, 0.0524, 0.3102], ["O", 0.2282, 0.0747, 0.8638], ["O", 0.8519, 0.1909, 0.491], ["O", 0.4065, 0.5894, 0.6934], ["Ga", 0.6878, 0.2016, 0.3267], ["O", 0.2624, 0.3878, 0.2204], ["B", 0.0422, 0.0066, 0.1082], ["O", 0.0396, 0.779, 0.6944], ["B", 0.6624, 0.6243, 0.2719], ["B", 0.4972, 0.3502, 0.5255], ["O", 0.6936, 0.8588, 0.5563], ["B", 0.7547, 0.007, 0.0318], ["B", 0.7881, 0.0976, 0.4924], ["O", 0.023, 0.9625, 0.6456], ["O", 0.3731, 0.1495, 0.9633], ["O", 0.538, 0.1918, 0.2773], ["Ga", 0.6738, 0.3828, 0.9952], ["O", 0.7522, 0.9427, 0.9415], ["O", 0.8844, 0.5457, 0.4988], ["O", 0.0602, 0.1691, 0.8526], ["O", 0.2279, 0.1987, 0.2077], ["B", 0.4131, 0.1632, 0.0655], ["O", 0.0259, 0.6663, 0.461], ["O", 0.8157, 0.0128, 0.5595], ["O", 0.2171, 0.6315, 0.6891], ["O", 0.5039, 0.8506, 0.3673], ["O", 0.8032, 0.1641, 0.2052], ["Ga", 0.7889, 0.3274, 0.739], ["B", 0.4166, 0.644, 0.7903], ["O", 0.9551, 0.0813, 0.1209], ["O", 0.0229, 0.9921, 0.4568], ["B", 0.2509, 0.6434, 0.273], ["B", 0.3219, 0.4716, 0.1782], ["B", 0.6649, 0.8698, 0.932], ["O", 0.5178, 0.6643, 0.8302], ["O", 0.358, 0.805, 0.6349], ["O", 0.4108, 0.4578, 0.1117], ["B", 0.1179, 0.6905, 0.4058], ["B", 0.2656, 0.8097, 0.3718], ["O", 0.8714, 0.7097, 0.0837], ["O", 0.702, 0.0945, 0.4247], ["O", 0.1362, 0.7098, 0.8469], ["O", 0.5316, 0.3619, 0.9956], ["O", 0.7563, 0.3025, 0.082], ["O", 0.7495, 0.1175, 0.0224], ["O", 0.6207, 0.7013, 0.3601], ["O", 0.1641, 0.3369, 0.5872], ["O", 0.5838, 0.6975, 0.5528], ["B", 0.6183, 0.6788, 0.7856], ["B", 0.507, 0.0781, 0.2292], ["O", 0.9605, 0.7907, 0.8658], ["O", 0.7126, 0.343, 0.3107], ["B", 0.7154, 0.4354, 0.3683], ["O", 0.3638, 0.2669, 0.3294], ["O", 0.4007, 0.9941, 0.8495], ["B", 0.56, 0.6602, 0.4537], ["O", 0.2097, 0.2179, 0.7364], ["B", 0.5959, 0.2369, 0.6496], ["B", 0.816, 0.4683, 0.5435], ["B", 0.0454, 0.7589, 0.8036], ["B", 0.1659, 0.1547, 0.8192], ["O", 0.0451, 0.3197, 0.7334], ["O", 0.1699, 0.7881, 0.4241], ["O", 0.4178, 0.4263, 0.516], ["O", 0.4418, 0.9874, 0.5921], ["O", 0.02, 0.1432, 0.5776], ["B", 0.3106, 0.605, 0.6363], ["O", 0.7281, 0.4381, 0.479], ["B", 0.3963, 0.8945, 0.6147], ["O", 0.322, 0.9029, 0.3933], ["Ga", 0.7344, 0.6747, 0.0509]]}, "structure_after_r2scan": {"lattice_angstrom": [[11.679, 0.169, 0.324], [0.169, 12.193, 0.151], [0.324, 0.151, 12.872]], "sites_fractional": [["B", 0.3095, 0.0672, 0.9174], ["B", 0.084, 0.3653, 0.5519], ["B", 0.6026, 0.8147, 0.3078], ["O", 0.1863, 0.6151, 0.3432], ["O", 0.4828, 0.1674, 0.639], ["B", 0.4211, 0.9423, 0.3403], ["B", 0.1235, 0.2616, 0.6998], ["B", 0.9722, 0.8529, 0.6483], ["O", 0.0036, 0.3091, 0.5016], ["O", 0.6469, 0.7512, 0.6938], ["O", 0.6252, 0.2604, 0.7256], ["B", 0.4795, 0.3607, 0.0862], ["O", 0.3019, 0.578, 0.5446], ["O", 0.5266, 0.0112, 0.751], ["O", 0.8391, 0.2401, 0.8201], ["O", 0.3319, 0.5942, 0.2056], ["O", 0.3306, 0.6788, 0.8408], ["B", 0.9096, 0.0857, 0.2004], ["B", 0.9519, 0.2249, 0.8055], ["O", 0.7791, 0.9578, 0.11], ["B", 0.0017, 0.549, 0.5052], ["O", 0.519, 0.3485, 0.5924], ["O", 0.6653, 0.7854, 0.0018], ["O", 0.078, 0.9034, 0.0794], ["O", 0.6232, 0.0318, 0.2078], ["B", 0.4629, 0.2458, 0.3343], ["O", 0.7317, 0.6288, 0.8109], ["O", 0.7459, 0.5547, 0.9866], ["O", 0.104, 0.1084, 0.3223], ["B", 0.2241, 0.6811, 0.799], ["O", 0.8131, 0.4247, 0.6463], ["O", 0.4671, 0.0942, 0.1128], ["O", 0.4277, 0.0363, 0.2864], ["B", 0.1633, 0.1279, 0.2289], ["O", 0.8655, 0.8382, 0.6117], ["O", 0.6971, 0.616, 0.1864], ["B", 0.7336, 0.5446, 0.8804], ["O", 0.174, 0.0462, 0.1569], ["O", 0.0835, 0.4756, 0.54], ["B", 0.0289, 0.0135, 0.54], ["B", 0.0191, 0.0373, 0.3508], ["O", 0.6941, 0.5305, 0.3594], ["B", 0.7869, 0.906, 0.5667], ["B", 0.4716, 0.0641, 0.6729], ["O", 0.6837, 0.8451, 0.2357], ["O", 0.5061, 0.2653, 0.4285], ["O", 0.5417, 0.8786, 0.8894], ["B", 0.2787, 0.3023, 0.2389], ["B", 0.971, 0.203, 0.5092], ["B", 0.4826, 0.9596, 0.8399], ["O", 0.4011, 0.2795, 0.0886], ["B", 0.3916, 0.5407, 0.4832], ["Ga", 0.976, 0.8218, 0.0218], ["B", 0.6921, 0.9458, 0.1855], ["O", 0.4604, 0.6135, 0.4257], ["B", 0.6446, 0.7659, 0.5901], ["O", 0.723, 0.435, 0.8597], ["O", 0.3072, 0.761, 0.2882], ["B", 0.802, 0.206, 0.0887], ["O", 0.925, 0.0287, 0.2915], ["O", 0.1926, 0.0716, 0.9077], ["O", 0.8715, 0.1793, 0.4632], ["O", 0.4097, 0.5848, 0.6926], ["Ga", 0.6964, 0.2008, 0.3083], ["O", 0.265, 0.4111, 0.2134], ["B", 0.0798, 0.0052, 0.114], ["O", 0.0151, 0.7771, 0.7152], ["B", 0.6776, 0.6086, 0.2861], ["B", 0.4759, 0.3477, 0.497], ["O", 0.6854, 0.8602, 0.5423], ["B", 0.745, 0.0247, 0.0256], ["B", 0.794, 0.095, 0.4725], ["O", 0.0368, 0.9416, 0.6212], ["O", 0.357, 0.148, 0.9701], ["O", 0.5418, 0.1956, 0.2628], ["Ga", 0.7179, 0.399, 0.0062], ["O", 0.6884, 0.9785, 0.9506], ["O", 0.8889, 0.528, 0.5024], ["O", 0.0151, 0.1502, 0.8637], ["O", 0.2046, 0.2283, 0.2068], ["B", 0.4113, 0.1716, 0.0574], ["O", 0.0378, 0.6508, 0.4729], ["O", 0.8102, 0.0141, 0.547], ["O", 0.211, 0.6372, 0.7034], ["O", 0.5122, 0.8669, 0.3525], ["O", 0.8187, 0.1635, 0.1947], ["Ga", 0.752, 0.3357, 0.7459], ["B", 0.4236, 0.6377, 0.7835], ["O", 0.9817, 0.0767, 0.1161], ["O", 0.0208, 0.9776, 0.4408], ["B", 0.273, 0.6549, 0.278], ["B", 0.3469, 0.4853, 0.1857], ["B", 0.6355, 0.8767, 0.9492], ["O", 0.5315, 0.6451, 0.8175], ["O", 0.3735, 0.7996, 0.6178], ["O", 0.4492, 0.4573, 0.1348], ["B", 0.1348, 0.6811, 0.4196], ["B", 0.2676, 0.8194, 0.3736], ["O", 0.8992, 0.7188, 0.0881], ["O", 0.7075, 0.0963, 0.4079], ["O", 0.1337, 0.7279, 0.8549], ["O", 0.5817, 0.3442, 0.0364], ["O", 0.8189, 0.3121, 0.0709], ["O", 0.7652, 0.1342, 0.0199], ["O", 0.6177, 0.7036, 0.3444], ["O", 0.1654, 0.3132, 0.6115], ["O", 0.596, 0.6874, 0.5332], ["B", 0.6338, 0.674, 0.7716], ["B", 0.5108, 0.0838, 0.2133], ["O", 0.9644, 0.8362, 0.8844], ["O", 0.7115, 0.3469, 0.3024], ["B", 0.7238, 0.42, 0.377], ["O", 0.3555, 0.2713, 0.3121], ["O", 0.3713, 0.9842, 0.8718], ["B", 0.5551, 0.6674, 0.4414], ["O", 0.1871, 0.1917, 0.7605], ["B", 0.547, 0.259, 0.655], ["B", 0.8188, 0.4463, 0.5439], ["B", 0.0369, 0.781, 0.8177], ["B", 0.1312, 0.1379, 0.8442], ["O", 0.011, 0.2856, 0.7287], ["O", 0.1782, 0.7827, 0.4362], ["O", 0.4105, 0.4336, 0.4625], ["O", 0.3958, 0.0044, 0.6155], ["O", 0.0343, 0.1238, 0.5585], ["B", 0.3065, 0.6018, 0.6467], ["O", 0.7532, 0.3927, 0.4755], ["B", 0.3817, 0.8992, 0.6166], ["O", 0.3194, 0.9151, 0.3927], ["Ga", 0.7543, 0.6859, 0.0681]]}, "run_times": ["r²SCAN and HSE06 on the channel's crystal in our DFT code (4 atoms): 11 s on 16 vCPUs (Intel Xeon).", "melt, quench and vibrations of the glass with PET-MAD, 6 runs (130 atoms): 2,469 to 3,295 s each on 4 vCPUs (AMD EPYC).", "r²SCAN relaxation of the glass in our DFT code, 6 runs (130 atoms): 175 to 1,091 s each on 16 vCPUs (AMD EPYC, Intel Xeon).", "levels of the glass in our DFT code, once with HSE06 and twice with dielectric-dependent PBE0, 6 runs (130 atoms): 273 to 951 s each on 16 vCPUs (AMD EPYC, Intel Xeon).", "melt and quench of the insulator on the channel with PET-MAD, 10 runs (312 atoms): 1,441 to 2,166 s each on 16 vCPUs (AMD EPYC).", "r²SCAN relaxation of the stack in our DFT code, 10 runs (402 atoms): 450 to 1,571 s each on 16 vCPUs (AMD EPYC, Intel Xeon)."]}